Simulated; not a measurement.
{"formula": "Y3P2Te", "space_group": "P-3m1", "property": "plasma frequency and Fermi velocity", "method": {"name": "r²SCAN", "program": "The DFT code and BoltzTraP2 26.3.1", "known_error": "In our tests on 28 metals, its plasma frequencies missed the measured ones by 13% in the median and were mostly too high, most of all in the magnets Fe and FeSn, at 1.7 and 2.6 times the measured."}, "notes": ["BoltzTraP2 interpolated the bands from 362 irreducible k-points. The sums over the Fermi surface are at 300 K, without spin–orbit coupling. The plasma frequency is Drude's, unscreened. All electrons are taken to have one mean free path λ, which isn't calculated. Correlations that make electrons heavier are left out."], "caution": "The crystal's structure or ground state is in some doubt; see the notes after the results.", "structure": {"cell": {"a": 4.094, "c": 10.291}, "sites": [["Y", "1a", 0, 0, 0], ["Y", "2d", "1/3", "2/3", 0.2987], ["P", "2d", "1/3", "2/3", 0.8419], ["Te", "1b", 0, 0, 0.5]], "relaxed_in": "r²SCAN", "starting_structure": "a calculated one from the Open Quantum Materials Database"}, "values": {"plasma_frequency_eV": 3.37, "rms_fermi_velocity_1e5_m_per_s": 6.98, "resistivity_times_mean_free_path_1e-16_ohm_m2": 30.4, "lowest_plasma_frequency_eV": 1.7, "highest_plasma_frequency_eV": 3.95, "resistivity_times_mean_free_path_along_best_axis_1e-16_ohm_m2": 22.3, "resistivity_times_mean_free_path_along_worst_axis_1e-16_ohm_m2": 114}, "ground_state": {"method": "r²SCAN", "program": "dft", "energy_above_hull_meV_per_atom": 11, "magnetic_order": "none"}, "notes_on_the_results": {"notes": ["The plasma frequency is 3.95 eV in the ab plane and 1.70 along c, with a root mean square of 3.37. On their own k-mesh, these sums have 0.22 states per eV and atom at the Fermi level.", "The resistivity times λ is 22.3 × 10⁻¹⁶ Ω m² in the ab plane and 114 along c, with a harmonic mean of 30.4.", "The remaining notes are on the crystal's structure and ground state.", "The crystal lies 11 meV per atom above another structure of this formula, one built by analogy with a form of Sc₃P₂Te, in space group P6_3/mmc."]}, "run_times": {"this_property": ["r²SCAN single point with band energies, 2 runs (6 atoms, 400 k-points): 10 s (bands at 68 k-points) and 18 s (bands at 183 k-points) on 4 vCPUs (AMD EPYC).", "r²SCAN single point with band energies, 3 runs (6 atoms, 400 k-points): from 8 s (bands at 362 k-points) to 18 s (bands at 320 k-points) on 16 vCPUs (AMD EPYC), summing to 38 s.", "BoltzTraP2, band interpolation and Boltzmann transport, 3 runs (6 atoms, 2 bands): from 3 s (68 irreducible k-points) to 5 s (183 irreducible k-points) on 4 vCPUs (Intel Xeon), summing to 12 s.", "Together these used 13 vCPU-minutes."]}}